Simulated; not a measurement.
{"series": "Core levels of the products of the adsorption of HBr on hexagonal La₂O₃(0001)", "what_changes": "how the surface is ended", "about": "These values are gathered from the members' own records, and the series may have further members that aren't given here. A pair of members is compared in the methods that have both. The methods disagree on it if two put it in opposite orders, each by more than any stated margin, and it's otherwise too close to tell if one is within that margin. Signs are counted likewise. A percentage is null where the mean size is within the margin. Agreement between methods doesn't show that they're right.", "quantities": [{"quantity": "Br 3d5/2 binding energy from the clean face's vacuum level, in eV", "methods_and_checks": ["Plane-wave PAW DFT in VASP 6.6.1, as the difference of total energies with and without a core hole, corrected on a surface for the hole's periodic images. Each functional takes the same structure, which r²SCAN+rVV10 in our DFT code relaxed, mostly from a learned potential's proposal. Each element's binding energies are tied to one measured line, so the functionals' agreement on their size shows little, and it's their changes between members that test them. The runs have a frozen core, and on our test molecules r²SCAN's 2p shifts of Al, Si, P and S were on average 6 to 7% larger than all-electron PySCF's, by up to 0.6 eV, and some metals' were off by as large a share or more. A small shift whose initial- and final-state parts nearly cancel can be off by a larger one. A member with unlike atoms of an element gives the sort that its note names. Unless the quantity names an element, that atom can be of another element from one member to the next, as the one that binds comes first. Outside metals each face has its own zero, its vacuum level, so a change of binding energy between faces includes that of their potentials, and spectra wouldn't show it as it stands. Members can differ in their site and coverage, and their own records have the known errors."], "members": [{"member": "bare hexagonal La₂O₃(0001)", "note": "3d5/2 of Br, bonded to 2 La of the surface; its own record has a doubt; its sort is unchecked against measurements. Its energy was slow to settle, as La₂O₃'s is without a hole too.", "r²SCAN": 72.87, "HSE06": 72.9, "PBEsol": 72.94}, {"member": "hydroxylated hexagonal La₂O₃(0001), with 10.0 OH per nm²", "note": "3d5/2 of Br, bonded to 2 La of the surface; its own record has a doubt; its sort is unchecked against measurements. Its energy was slow to settle, as La₂O₃'s is without a hole too.", "r²SCAN": 72.14, "HSE06": 72.13, "PBEsol": 72.23}], "agreement": {"margin": 0.1, "all methods": {"on_each_member's_sign": {"agree": 2, "disagree": 0}, "on_each_pair's_order": {"agree": 1, "disagree": 0}}, "HSE06 against r²SCAN": {"on_each_member's_sign": {"agree": 2, "disagree": 0}, "on_each_pair's_order": {"agree": 1, "disagree": 0}, "mean_difference": 0.01, "mean_absolute_difference_as_percent_of_the_mean_size": 0.0, "mean_absolute_difference_in_changes_between_members_as_percent_of_their_mean_size": 5.5}, "PBEsol against r²SCAN": {"on_each_member's_sign": {"agree": 2, "disagree": 0}, "on_each_pair's_order": {"agree": 1, "disagree": 0}, "mean_difference": 0.08, "mean_absolute_difference_as_percent_of_the_mean_size": 0.1, "mean_absolute_difference_in_changes_between_members_as_percent_of_their_mean_size": 2.7}}}, {"quantity": "shift from free HBr's Br bonded to H, in eV", "methods_and_checks": ["Plane-wave PAW DFT in VASP 6.6.1, as the difference of total energies with and without a core hole, corrected on a surface for the hole's periodic images. Each functional takes the same structure, which r²SCAN+rVV10 in our DFT code relaxed, mostly from a learned potential's proposal. Each element's binding energies are tied to one measured line, so the functionals' agreement on their size shows little, and it's their changes between members that test them. The runs have a frozen core, and on our test molecules r²SCAN's 2p shifts of Al, Si, P and S were on average 6 to 7% larger than all-electron PySCF's, by up to 0.6 eV, and some metals' were off by as large a share or more. A small shift whose initial- and final-state parts nearly cancel can be off by a larger one. A member with unlike atoms of an element gives the sort that its note names. Unless the quantity names an element, that atom can be of another element from one member to the next, as the one that binds comes first. Outside metals each face has its own zero, its vacuum level, so a change of binding energy between faces includes that of their potentials, and spectra wouldn't show it as it stands. Members can differ in their site and coverage, and their own records have the known errors."], "members": [{"member": "bare hexagonal La₂O₃(0001)", "note": "3d5/2 of Br, bonded to 2 La of the surface; counted from free HBr's Br bonded to H; its own record has a doubt; its sort is unchecked against measurements. Its energy was slow to settle, as La₂O₃'s is without a hole too.", "r²SCAN": -4.49, "HSE06": -4.46, "PBEsol": -4.42}, {"member": "hydroxylated hexagonal La₂O₃(0001), with 10.0 OH per nm²", "note": "3d5/2 of Br, bonded to 2 La of the surface; counted from free HBr's Br bonded to H; its own record has a doubt; its sort is unchecked against measurements. Its energy was slow to settle, as La₂O₃'s is without a hole too.", "r²SCAN": -5.22, "HSE06": -5.23, "PBEsol": -5.13}], "agreement": {"margin": 0.1, "all methods": {"on_each_member's_sign": {"agree": 2, "disagree": 0}, "on_each_pair's_order": {"agree": 1, "disagree": 0}}, "HSE06 against r²SCAN": {"on_each_member's_sign": {"agree": 2, "disagree": 0}, "on_each_pair's_order": {"agree": 1, "disagree": 0}, "mean_difference": 0.01, "mean_absolute_difference_as_percent_of_the_mean_size": 0.4, "mean_absolute_difference_in_changes_between_members_as_percent_of_their_mean_size": 5.5}, "PBEsol against r²SCAN": {"on_each_member's_sign": {"agree": 2, "disagree": 0}, "on_each_pair's_order": {"agree": 1, "disagree": 0}, "mean_difference": 0.08, "mean_absolute_difference_as_percent_of_the_mean_size": 1.6, "mean_absolute_difference_in_changes_between_members_as_percent_of_their_mean_size": 2.7}}}, {"quantity": "shift from the substrate's own line, of a surface atom that the species has changed, in eV", "methods_and_checks": ["Plane-wave PAW DFT in VASP 6.6.1, as the difference of total energies with and without a core hole, corrected on a surface for the hole's periodic images. Each functional takes the same structure, which r²SCAN+rVV10 in our DFT code relaxed, mostly from a learned potential's proposal. Each element's binding energies are tied to one measured line, so the functionals' agreement on their size shows little, and it's their changes between members that test them. The runs have a frozen core, and on our test molecules r²SCAN's 2p shifts of Al, Si, P and S were on average 6 to 7% larger than all-electron PySCF's, by up to 0.6 eV, and some metals' were off by as large a share or more. A small shift whose initial- and final-state parts nearly cancel can be off by a larger one. A member with unlike atoms of an element gives the sort that its note names. Unless the quantity names an element, that atom can be of another element from one member to the next, as the one that binds comes first. Outside metals each face has its own zero, its vacuum level, so a change of binding energy between faces includes that of their potentials, and spectra wouldn't show it as it stands. Members can differ in their site and coverage, and their own records have the known errors."], "members": [{"member": "bare hexagonal La₂O₃(0001)", "note": "1s of surface O bonded to H and 3 La; its own record has a doubt; its sort is unchecked against measurements. Its energy was slow to settle, as La₂O₃'s is without a hole too.", "r²SCAN": 2.51, "HSE06": 2.58, "PBEsol": 2.26}, {"member": "hydroxylated hexagonal La₂O₃(0001), with 10.0 OH per nm²", "note": "1s of surface O bonded to 2 H and 2 La; its own record has a doubt; its sort is unchecked against measurements. Its energy was slow to settle, as La₂O₃'s is without a hole too.", "r²SCAN": 4.11, "HSE06": 4.19, "PBEsol": 3.75}], "agreement": {"margin": 0.1, "all methods": {"on_each_member's_sign": {"agree": 2, "disagree": 0}, "on_each_pair's_order": {"agree": 1, "disagree": 0}}, "HSE06 against r²SCAN": {"on_each_member's_sign": {"agree": 2, "disagree": 0}, "on_each_pair's_order": {"agree": 1, "disagree": 0}, "mean_difference": 0.075, "mean_absolute_difference_as_percent_of_the_mean_size": 2.3, "mean_absolute_difference_in_changes_between_members_as_percent_of_their_mean_size": 0.6}, "PBEsol against r²SCAN": {"on_each_member's_sign": {"agree": 2, "disagree": 0}, "on_each_pair's_order": {"agree": 1, "disagree": 0}, "mean_difference": -0.305, "mean_absolute_difference_as_percent_of_the_mean_size": 9.2, "mean_absolute_difference_in_changes_between_members_as_percent_of_their_mean_size": 6.9}}}]}